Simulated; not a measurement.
{"formula": "MgHg2S3", "space_group": "Imm2", "property": "infrared spectrum", "method": {"name": "r²SCAN+rVV10, from the harmonic vibrations at Γ and the Born charges, with the response to a field in r²SCAN", "program": "dft", "known_error": "In our tests of r²SCAN on 200 measured infrared and Raman lines of 41 crystals, half of the frequencies were within 1.6% and nine in ten within 7%, soft ones worst, but no intensity was compared with a measurement."}, "notes": ["By symmetry, the optical modes are 2A2, seen in Raman spectra alone; and 5A1 + 3B1 + 5B2, seen in both Raman and infrared spectra.", "Only a few kinds of bond are examined in naming a mode's motion, so it may also stretch others.", "The lines are at their harmonic, transverse frequencies. Stability away from Γ wasn't calculated. Intensities are areas, averaged over directions and for a mole of the formula as it's written. A relative one has the largest as 100, and is null where symmetry forbids the line. Brackets give the direction of the field that is absorbed. Only the main shares of the kinetic energy are given.", "The values leave out spin–orbit coupling.", "The remaining notes are on the crystal's structure and ground state.", "Without spin–orbit coupling, a narrow gap in r²SCAN+rVV10 of a compound of Sb, Te, Hg or Tl can be too wide as well as too narrow."], "structure": {"cell": {"a": 4.125, "b": 12.313, "c": 5.781}, "sites": [["Mg", "2a", 0, 0, 0], ["Hg", "4d", 0, 0.3348, 0.0057], ["S", "2b", 0, 0.5, 0.2739], ["S", "4d", 0, 0.161, 0.2455]], "relaxed_in": "r²SCAN+rVV10", "starting_structure": "a calculated one from the Alexandria database"}, "values": {"infrared_active_lines": 13, "strongest_line_cm-1": 203, "its_intensity_km_per_mol": 479, "total_intensity_km_per_mol": 2230, "highest_polar_longitudinal_frequency_cm-1": 376, "lines": [{"frequency_cm-1": 24, "symmetry": "A2", "relative_intensity": null, "raman_active": true, "kinetic_energy": "Hg 94%"}, {"frequency_cm-1": 46, "symmetry": "A1 (∥ c)", "relative_intensity": 2, "raman_active": true, "kinetic_energy": "Hg 89%"}, {"frequency_cm-1": 55, "symmetry": "B2 (∥ b)", "relative_intensity": 3, "raman_active": true, "kinetic_energy": "Hg 83%"}, {"frequency_cm-1": 58, "symmetry": "B1 (∥ a)", "relative_intensity": 9, "raman_active": true, "kinetic_energy": "S 48%, Mg 37%, Hg 15%"}, {"frequency_cm-1": 135, "symmetry": "B2 (∥ b)", "relative_intensity": 29, "raman_active": true, "kinetic_energy": "S 45%, Hg 35%, Mg 21%"}, {"frequency_cm-1": 146, "symmetry": "A1 (∥ c)", "relative_intensity": 36, "raman_active": true, "kinetic_energy": "S 52%, Hg 29%, Mg 19%"}, {"frequency_cm-1": 203, "symmetry": "B1 (∥ a)", "relative_intensity": 100, "raman_active": true, "kinetic_energy": "S 88%", "motion": "stretches Hg–S"}, {"frequency_cm-1": 240, "symmetry": "B2 (∥ b)", "relative_intensity": 66, "raman_active": true, "kinetic_energy": "S 80%, Mg 15%", "motion": "stretches Hg–S"}, {"frequency_cm-1": 242, "symmetry": "A2", "relative_intensity": null, "raman_active": true, "kinetic_energy": "S 94%", "motion": "stretches Hg–S"}, {"frequency_cm-1": 251, "symmetry": "A1 (∥ c)", "relative_intensity": 64, "raman_active": true, "kinetic_energy": "S 75%, Mg 22%", "motion": "stretches Hg–S"}, {"frequency_cm-1": 270, "symmetry": "B2 (∥ b)", "relative_intensity": 1, "raman_active": true, "kinetic_energy": "S 98%", "motion": "stretches Hg–S"}, {"frequency_cm-1": 275, "symmetry": "A1 (∥ c)", "relative_intensity": 0, "raman_active": true, "kinetic_energy": "S 99%"}, {"frequency_cm-1": 340, "symmetry": "A1 (∥ c)", "relative_intensity": 54, "raman_active": true, "kinetic_energy": "Mg 51%, S 49%", "motion": "stretches Mg–S"}, {"frequency_cm-1": 341, "symmetry": "B2 (∥ b)", "relative_intensity": 55, "raman_active": true, "kinetic_energy": "Mg 53%, S 47%", "motion": "stretches Mg–S"}, {"frequency_cm-1": 356, "symmetry": "B1 (∥ a)", "relative_intensity": 46, "raman_active": true, "kinetic_energy": "Mg 54%, S 46%", "motion": "stretches Mg–S"}]}, "ground_state": {"method": "r²SCAN+rVV10", "program": "dft", "energy_above_hull_meV_per_atom": 54, "magnetic_order": "none"}, "notes_on_the_results": {"notes": ["The Born charges, as means over directions and each element's atoms, are 1.96 for Mg, 2.60 for Hg and −2.39 for S."]}, "run_times": {"this_property": ["r²SCAN+rVV10 finite-difference Γ-point phonons with their ground state (6 atoms, 144 k-points): 34 s on 16 vCPUs (AMD EPYC).", "r²SCAN DFPT permittivity and Born charges with their ground state (6 atoms, 144 k-points, 972-point k-mesh for the density and further k-points of its own for the field's response): 2.5 min on 4 vCPUs (Intel Xeon 6975P-C).", "Together these used 19 vCPU-minutes."]}}